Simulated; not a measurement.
{"material": "amorphous Si₆₇Ba₃₃ oxide", "family": "silicate glasses and oxynitrides", "design": {"base": "Si", "second": "Ba", "second_percent": 33, "third": null, "third_percent": 0, "fourth": null, "fourth_percent": 0, "nitrogen": 0}, "nominal_atomic_percent": {"Ba": 12.36, "O": 62.55, "Si": 25.09}, "method": "One cell of this glass, which learned potentials quenched from the melt and DFT then relaxed. One cell's values scatter about the glass's. Springs kept the hot anions from pairing. So fast a quench leaves more disorder than a real glass has, and the composition may really crystallise or unmix. VASP then calculated the cells in r²SCAN+rVV10 at one k-point, without spin. A cell counts as relaxed if no force is over 0.15 eV/Å. A learned potential proposes how the ions follow a strain or a field, and directions in which it slides are pinned. That can leave one cell's modulus a fifth too high. The moduli are Voigt's averages, an upper bound. Neighbours are counted within 1.32 times the cation's usual distance to its three nearest anions, and their means are over the cations. The mean bond length averages each kind of bond's median. The formation energy is from the elements' crystals and molecules, whose runs had their own cutoff and k-meshes, with no correction. The electrons' responses are plain r²SCAN's. The spectrum is of independent electrons on a finer mesh, with the empty bands raised by HSE06's shift. Tauc's line is fitted where α is 30,000 to 200,000 per cm, and no gap is given where it ends well below the cells' lowest transitions. The index is at 633 nm, from ε∞ in a finite field, with that spectrum's dispersion.", "check_against_measurements": {"summary": "Against measurements on dense films and bulk glasses of oxides and oxynitrides, this method's mean error, and its root-mean-square error in a change, were: density 1% low and 5% (45 cases); Young's modulus 18% low and 21% (29 cases); index 1% high and 3% (34 cases); dielectric constant κ 3% low and 37% (76 cases); Tauc gap 13% low and 23% (31 cases, and 1 with no value). Over amorphous materials of all sorts, they were 1% high and 2% for 50 bond lengths, and 1% high and 13% for 53 coordination numbers. No formation energy or thermal conductivity was compared.", "properties": {"density": {"bar": "met", "least_change_taken_as_resolved": "12%"}, "Young's modulus": {"bar": "missed, with an error in a change of 21% (23% among films), against a bar of 11% and 64% for predicting no change", "least_change_taken_as_resolved": "26%"}, "refractive index": {"bar": "missed, with an error in a change of 4.1% among films, against a bar of 3.5% and 19% for predicting no change", "least_change_taken_as_resolved": "7%"}, "dielectric constant κ": {"bar": "missed, with an error in a change of 37% (45% among films), against a bar of 15% and 90% for predicting no change", "least_change_taken_as_resolved": "57%"}, "Tauc gap": {"bar": "missed, with an error in a change of 23%, against a bar of 9% and 39% for predicting no change", "least_change_taken_as_resolved": "26%"}, "mean bond length": {"bar": "missed, with an error in a change of 2.7% among films, against a bar of 2% and 22% for predicting no change", "least_change_taken_as_resolved": "4%"}, "mean coordination number": {"bar": "missed, with an error in a change of 13% (15% among films), against a bar of 10% and 69% for predicting no change", "least_change_taken_as_resolved": "17%"}}}, "atoms_in_the_cell": {"Ba": 13, "O": 63, "Si": 25}, "density_g_per_cm3": 3.78, "youngs_modulus_gpa": 54.546, "mean_coordination": 5.342, "mean_bond_length_angstrom": 2.223, "formation_energy_ev_per_atom": -3.136, "static_dielectric_constant": 8.575, "refractive_index": 1.641, "tauc_gap_ev": 6.029, "bulk_modulus_gpa": 45.595, "shear_modulus_gpa": 20.969, "electronic_dielectric_constant": 2.649, "hse06_gap_between_levels_at_gamma_ev": 5.421, "failures": [], "structure_from_the_learned_potential": {"cubic_cell_side_angstrom": 11.527, "positions_angstrom": {"Ba": [[8.732, 7.307, 8.741], [9.357, 8.696, 1.279], [2.701, 2.312, 2.211], [0.912, 10.388, 10.954], [7.196, 2.481, 4.943], [2.959, 7.637, 2.513], [6.734, 5.236, 1.526], [10.117, 1.534, 0.774], [6.479, 4.166, 8.782], [10.986, 7.707, 4.359], [2.795, 2.753, 6.456], [10.956, 1.55, 4.433], [10.442, 10.525, 7.021]], "O": [[8.883, 3.156, 3.031], [2.257, 5.48, 6.59], [3.001, 0.769, 9.975], [6.045, 0.039, 6.656], [1.186, 6.712, 9.522], [5.958, 10.206, 1.474], [5.725, 4.552, 6.375], [9.62, 10.71, 10.902], [5.488, 0.9, 8.999], [0.164, 7.064, 7.146], [2.114, 7.664, 5.04], [1.94, 8.844, 8.113], [2.044, 5.402, 0.067], [6.413, 9.058, 6.143], [0.181, 9.228, 2.173], [2.736, 0.933, 4.733], [1.2, 6.045, 2.99], [4.382, 0.245, 2.874], [4.32, 10.253, 5.035], [9.88, 4.31, 0.898], [9.413, 5.916, 2.926], [11.51, 0.268, 9.052], [8.668, 6.483, 11.42], [0.019, 10.435, 4.554], [7.392, 2.052, 7.566], [9.02, 11.019, 2.512], [1.22, 1.937, 11.516], [11.02, 8.753, 9.051], [8.862, 0.014, 5.183], [0.037, 5.232, 5.214], [7.259, 9.66, 10.792], [0.527, 0.381, 2.313], [10.414, 5.029, 9.988], [3.96, 8.045, 9.52], [4.347, 9.881, 7.635], [6.921, 3.273, 11.46], [6.356, 6.846, 9.292], [0.025, 4.497, 7.703], [4.716, 10.435, 10.674], [8.86, 4.759, 7.967], [4.991, 1.363, 11.498], [1.468, 2.491, 8.85], [5.42, 8.002, 0.078], [10.333, 2.619, 8.939], [8.891, 8.11, 6.304], [7.563, 0.775, 11.09], [4.26, 6.138, 4.794], [6.714, 11.23, 3.83], [11.3, 3.855, 3.003], [7.852, 11.167, 8.732], [3.287, 3.378, 10.47], [1.944, 8.082, 0.14], [6.849, 6.775, 5.054], [6.158, 4.56, 3.816], [0.165, 1.616, 6.789], [3.939, 7.39, 7.019], [8.11, 9.051, 4.053], [6.557, 1.366, 1.895], [11.246, 6.635, 0.256], [4.114, 4.349, 1.329], [2.358, 10.23, 3.254], [1.973, 3.67, 4.26], [4.536, 5.675, 10.647]], "Si": [[3.54, 8.541, 8.058], [5.806, 9.579, 11.514], [1.246, 6.757, 11.168], [8.314, 10.734, 3.913], [10.004, 5.612, 11.438], [5.923, 11.502, 2.47], [8.169, 10.978, 10.35], [3.108, 6.716, 5.796], [3.382, 11.179, 4.086], [5.777, 5.483, 5.063], [6.775, 0.678, 7.979], [4.556, 0.46, 10.23], [0.674, 10.473, 3.076], [7.58, 8.187, 5.4], [0.624, 5.563, 6.686], [5.102, 7.129, 10.187], [9.79, 4.411, 2.58], [0.885, 4.755, 3.826], [0.678, 7.86, 8.508], [6.531, 1.81, 0.313], [2.166, 2.198, 10.281], [3.492, 4.695, 11.448], [5.285, 10.169, 6.33], [0.069, 1.7, 8.383], [10.2, 4.209, 8.602]]}}, "structure_relaxed_by_dft": {"cubic_cell_side_angstrom": 11.536, "positions_angstrom": {"Ba": [[8.741, 7.332, 8.756], [9.362, 8.705, 1.275], [2.692, 2.312, 2.224], [0.883, 10.401, 10.958], [7.179, 2.482, 4.937], [2.943, 7.652, 2.528], [6.737, 5.253, 1.523], [10.145, 1.539, 0.79], [6.487, 4.178, 8.788], [10.971, 7.715, 4.365], [2.791, 2.761, 6.463], [10.919, 1.55, 4.43], [10.501, 10.492, 7.005]], "O": [[8.883, 3.158, 3.043], [2.257, 5.49, 6.599], [3.01, 0.774, 9.98], [6.055, 0.034, 6.66], [1.188, 6.71, 9.54], [6.018, 10.205, 1.473], [5.698, 4.563, 6.379], [9.639, 10.732, 10.922], [5.509, 0.899, 9.011], [0.164, 7.082, 7.163], [2.088, 7.668, 5.048], [1.937, 8.856, 8.135], [2.051, 5.406, 0.077], [6.418, 9.055, 6.151], [0.179, 9.236, 2.181], [2.78, 0.948, 4.723], [1.178, 6.055, 2.977], [4.391, 0.205, 2.848], [4.327, 10.252, 5.04], [9.887, 4.318, 0.911], [9.415, 5.925, 2.939], [11.522, 0.261, 9.029], [8.678, 6.489, 11.425], [0.022, 10.446, 4.563], [7.388, 2.07, 7.552], [9.042, 11.028, 2.532], [1.215, 1.939, 11.52], [11.031, 8.756, 9.091], [8.875, 11.526, 5.209], [0.038, 5.251, 5.218], [7.285, 9.665, 10.775], [0.53, 0.388, 2.329], [10.428, 5.005, 10.01], [3.963, 8.047, 9.533], [4.352, 9.893, 7.647], [6.94, 3.284, 11.476], [6.362, 6.855, 9.293], [0.021, 4.513, 7.711], [4.74, 10.451, 10.693], [8.867, 4.784, 7.98], [4.999, 1.378, 11.509], [1.458, 2.493, 8.855], [5.444, 8.008, 0.079], [10.334, 2.617, 8.919], [8.9, 8.093, 6.301], [7.561, 0.771, 11.1], [4.252, 6.159, 4.786], [6.726, 11.232, 3.843], [11.299, 3.858, 3.018], [7.878, 11.196, 8.733], [3.285, 3.389, 10.468], [1.938, 8.093, 0.15], [6.839, 6.777, 5.036], [6.14, 4.556, 3.811], [0.176, 1.632, 6.77], [3.927, 7.406, 7.02], [8.113, 9.048, 4.054], [6.573, 1.362, 1.901], [11.255, 6.633, 0.258], [4.122, 4.333, 1.331], [2.354, 10.233, 3.268], [1.979, 3.697, 4.266], [4.542, 5.684, 10.668]], "Si": [[3.54, 8.553, 8.072], [5.838, 9.587, 11.519], [1.248, 6.758, 11.188], [8.323, 10.732, 3.929], [10.014, 5.61, 11.448], [5.945, 11.502, 2.473], [8.189, 10.998, 10.352], [3.101, 6.725, 5.797], [3.399, 11.181, 4.082], [5.764, 5.488, 5.059], [6.788, 0.685, 7.977], [4.567, 0.468, 10.241], [0.676, 10.484, 3.082], [7.581, 8.182, 5.401], [0.622, 5.579, 6.694], [5.111, 7.134, 10.199], [9.788, 4.415, 2.59], [0.878, 4.768, 3.828], [0.679, 7.865, 8.533], [6.543, 1.818, 0.32], [2.167, 2.201, 10.283], [3.498, 4.695, 11.46], [5.293, 10.172, 6.337], [0.065, 1.701, 8.369], [10.206, 4.214, 8.608]]}}, "run_times": ["melt and quench on the learned potential PET-MAD-S 1.6 (with VASP's single points, to correct its pressure), 5 runs (99 to 101 atoms): 7,138 to 9,799 s each on 4 vCPUs (AMD EPYC).", "r²SCAN+rVV10 relaxation in VASP, 6 runs (99 to 101 atoms): 345 to 860 s each on 16 vCPUs (AMD EPYC, Intel Xeon).", "r²SCAN response to a field in VASP, 4 runs (99 to 101 atoms): 882 to 2,048 s each on 16 vCPUs (AMD EPYC, Intel Xeon).", "r²SCAN+rVV10 force constants in VASP, 4 runs (99 to 101 atoms): 624 to 961 s each on 16 vCPUs (AMD EPYC, Intel Xeon).", "r²SCAN+rVV10 elastic constants in VASP, 6 runs (99 to 101 atoms): 666 to 1,556 s each on 16 vCPUs (AMD EPYC, Intel Xeon).", "HSE06 levels in VASP, 4 runs (99 to 101 atoms): 174 to 267 s each on 16 vCPUs (AMD EPYC, Intel Xeon).", "r²SCAN optical spectrum in VASP, 4 runs (99 to 101 atoms): 443 to 633 s each on 16 vCPUs (AMD EPYC, Intel Xeon).", "melt and quench on the learned potential PET-MAD-S 1.6 (101 atoms): 3,402 s on 4 vCPUs (Intel Xeon)."]}